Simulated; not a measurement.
{"formula": "LaRu3B2", "space_group": "P6/mmm", "property": "plasma frequency and Fermi velocity", "method": {"name": "r²SCAN", "program": "The DFT code and BoltzTraP2 26.3.1", "known_error": "In our tests on 28 metals, its plasma frequencies missed the measured ones by 13% in the median and were mostly too high, most of all in the magnets Fe and FeSn, at 1.7 and 2.6 times the measured."}, "notes": ["BoltzTraP2 interpolated the bands from 1232 irreducible k-points. The sums over the Fermi surface are at 300 K, without spin–orbit coupling. The plasma frequency is Drude's, unscreened. All electrons are taken to have one mean free path λ, which isn't calculated. Correlations that make electrons heavier are left out."], "values": {"plasma_frequency_eV": 4.52, "rms_fermi_velocity_1e5_m_per_s": 4.13, "resistivity_times_mean_free_path_1e-16_ohm_m2": 10.7, "lowest_plasma_frequency_eV": 4.18, "highest_plasma_frequency_eV": 5.12, "resistivity_times_mean_free_path_along_best_axis_1e-16_ohm_m2": 8.87, "resistivity_times_mean_free_path_along_worst_axis_1e-16_ohm_m2": 11.9}, "structure": {"cell": {"a": 5.582, "c": 3.018}, "sites": [["La", "1a", 0, 0, 0], ["Ru", "3g", 0.5, 0, 0.5], ["B", "2c", "1/3", "2/3", 0]], "relaxed_in": "r²SCAN", "starting_structure": "a measured one from the Crystallography Open Database"}, "ground_state": {"method": "r²SCAN", "program": "dft", "energy_above_hull_meV_per_atom": 50, "magnetic_order": "none"}, "notes_on_the_results": {"notes": ["The plasma frequency is 4.18 eV in the ab plane and 5.12 along c, with a root mean square of 4.52.", "The resistivity times λ is 11.9 × 10⁻¹⁶ Ω m² in the ab plane and 8.87 along c, with a harmonic mean of 10.7."]}, "run_times": {"this_property": ["r²SCAN single point with band energies, 5 runs (6 atoms, 637 k-points): from 11 s (bands at 320 k-points) to 17 s (bands at 228 k-points) on 4 vCPUs, summing to 65 s.", "r²SCAN single point with band energies, 2 runs (6 atoms, 637 k-points): 6 s (bands at 528 k-points) and 10 s (bands at 1,232 k-points) on 16 vCPUs (AMD EPYC).", "BoltzTraP2, band interpolation and Boltzmann transport, 4 runs (6 atoms, 5 bands): from 7 s (96 irreducible k-points) to 17 s (1,232 irreducible k-points) on 4 vCPUs, summing to 41 s.", "Together these used 11 vCPU-minutes."]}}